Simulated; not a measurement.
{"formula": "EuPd3", "space_group": "Pm-3m", "property": "orbital make-up of the electronic states", "method": {"name": "r²SCAN, with Löwdin's projections of the states", "program": "our DFT code", "known_error": "In our tests on 61 crystals, our DFT code and VASP agreed within 0.05 eV on a centre and 1 point on a share nine times in ten, but another choice of orbitals often changes a share by 10 to 60% of itself, and typically moves a centre by 0.1 eV, or by 0.3 for an early metal's d and 0.7 for a metal's p."}, "notes": ["Our DFT code projects the states on free atoms' orbitals, made orthogonal by Löwdin's method, and our own script averages over energy, so counts and shares are approximate.", "A shell's centre is the mean energy of the middle 80% of its filled states, over all its element's atoms, and its marks are the means around their 10% and 90% points. Its count includes its share of the bonds, so a formally empty shell has one too.", "Energies are from the Fermi level, and states are counted down to −12 eV, or −17 for Eu 5d. A shell may have gaps between its marks, so its centre is a mean and needn't be a level. Weight in a distant band can pull a mark far out, and the centre too.", "Densities of states are of both spins, and are converged to about 5%, except beside narrow peaks and in dips. Those at the Fermi level are averaged over about 0.1 eV, so beside a steep edge they take in its tail.", "The rest of the states lies in shells that aren't named, such as most elements' outer s, or in no orbital, as between the atoms. Most metals' empty p shells aren't projected on, so their neighbours' counts and shares take in part of that weight.", "The d shell of Eu is wide enough to take in part of the neighbours' states, so its weight in the filled states and at the Fermi level can be too high.", "These states are calculated without spin–orbit coupling, which would split Eu 4f.", "The remaining notes are on the crystal's structure and ground state.", "A real form can lie above another if it is made at high pressure or temperature. DFT can also misrank two forms, as r²SCAN puts rutile above anatase, and hcp Co above bcc.", "r²SCAN puts Eu's filled 4f levels too high, which narrows the gap of a compound of divalent Eu or closes it, and its volume can be 5% too small. It also binds trivalent Eu too weakly, by about 0.6 eV for each Eu atom beyond its usual error, in our test against measurement.", "r²SCAN can choose the wrong magnetic order in a metal."], "values": {"filled_shells": {"Eu 5d": {"electrons_per_atom": 1.9, "centre_eV": -2.67, "lower_mark_eV": -4.0, "upper_mark_eV": -0.8}, "Eu 4f": {"electrons_per_atom": 6.6, "centre_eV": -0.6, "lower_mark_eV": -1.4, "upper_mark_eV": -0.2}, "Pd 4d": {"electrons_per_atom": 9.4, "centre_eV": -2.28, "lower_mark_eV": -3.7, "upper_mark_eV": -0.7}}, "states_at_the_fermi_level_per_eV_per_atom": 1.51, "mean_states_per_eV_per_atom_in_ranges_from_the_fermi_level": {"−1.5 to 0 eV": 2.27, "−0.3 to 0 eV": 1.3, "0 to 0.3 eV": 0.67, "0 to 1.5 eV": 0.29}, "shares_at_the_fermi_level_percent": {"Eu 4f": 64, "Pd 4d": 20, "Eu 5d": 7, "the rest": 9}, "states_at_the_fermi_level_per_eV_per_atom_of_its_element": {"Eu 5d": 0.45, "Eu 4f": 3.86, "Pd 4d": 0.39}}, "structure": {"cell": {"a": 4.153}, "sites": [["Eu", "1a", 0, 0, 0], ["Pd", "3c", 0, 0.5, 0.5]], "relaxed_in": "r²SCAN", "starting_structure": "a calculated one from the Materials Project"}, "ground_state": {"method": "r²SCAN", "program": "our DFT code", "energy_above_hull_meV_per_atom": 42, "magnetic_order": "antiferromagnetic"}, "notes_on_the_results": {"notes": ["Within 1.5 eV of the Fermi level the density of states, per eV and atom and averaged over about 0.1 eV, is highest (4.58) at −0.45 eV. It stays above half of that from −0.83 to −0.33 eV. Within 1.5 eV of the Fermi level it is lowest (0.091) at the upper end of that range.", "The remaining notes are on the crystal's structure and ground state.", "The crystal lies 42 meV per atom above another structure of this formula, one built by analogy with a form of PrNi₃, in space group R-3m."]}, "run_times": {"this_property": ["Our DFT code, r²SCAN single point with density of states (8 atoms, 405 k-points, 2,048-point k-mesh for the density of states, spin-polarised): 28 s on 16 vCPUs (AMD EPYC)."]}}